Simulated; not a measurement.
{"formula": "ScZr3Al8", "space_group": "R3m", "property": "magnetic moments under pressure", "method": {"name": "r²SCAN, from cells of slightly less and more volume with the shape and atoms relaxed, at 0 K", "program": "dft", "known_error": "In our tests of r²SCAN on three strongly magnetic metals, the net moment's fall with pressure was within 12% of the measured one in two of them, but three times too small in YFe₂, and in 29 crystals whose d ln m/d ln V was 1 or more, another meta-GGA found no magnetic order in half, and typically differed by a factor of two in the rest."}, "caution": "The crystal's structure or ground state is in some doubt; see the notes after the results.", "structure": {"cell": {"a": 5.312, "c": 26.015}, "sites": [["Sc", "3a", 0, 0, 0], ["Zr", "3a", 0, 0, 0.1251], ["Zr", "3a", 0, 0, 0.4998], ["Zr", "3a", 0, 0, 0.6245], ["Al", "3a", 0, 0, 0.3123], ["Al", "3a", 0, 0, 0.8122], ["Al", "9b", 0.1666, 0.8334, 0.3959], ["Al", "9b", 0.167, 0.833, 0.8953]], "relaxed_in": "r²SCAN", "starting_structure": "a calculated one from the Alexandria database"}, "values": {"log_moment_slope_with_log_volume": null, "hydrostatic_bulk_modulus_GPa": 115}, "ground_state": {"method": "r²SCAN", "program": "dft", "energy_above_hull_meV_per_atom": 4, "magnetic_order": "ferromagnetic", "kind_of_order_is_decided_in_this_method": false}, "notes_on_the_results": {"notes": ["With 2% less and more volume (steps of 0.02 in ln V), and the shape and atoms relaxed, in the same magnetic order, the pressure changes by +2.38 and −2.20 GPa, which is a bulk modulus of 115 GPa. Each 1% of volume changes a by 0.33% and c by 0.33%.", "The moments are too weak for a slope, at 0.042 μB per atom. From the squeezed cell to the stretched one, the integral of the spin density's size is 0.034, 0.042 and 0.050 μB per atom.", "The remaining notes are on the crystal's structure and ground state.", "The magnetic order is undecided, since the lowest states are too close to rank with confidence. DFT often gives a metal weak moments that the real one lacks, so this one's may not be real."]}, "run_times": {"this_property": ["r²SCAN relaxation in a fixed cell, 5 runs (12 atoms, 500 k-points, spin-polarised): from 15 s (2 steps) to 73 s (4 steps) on 16 vCPUs, summing to 3.0 min."]}}